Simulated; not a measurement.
{"formula": "Na2BeGeAs2", "space_group": "P3m1", "property": "effective masses", "method": {"name": "r²SCAN without spin–orbit coupling or phonons, as the bare bands' conductivity masses, averaged over each edge's carriers at 300 K", "program": "The DFT code and BoltzTraP2 26.3.1", "known_error": "In our tests against HSE06 with spin–orbit coupling, r²SCAN's mean masses were 8% off for the electrons of 12 semiconductors and 13% off for the holes of nine, which were mostly too light."}, "notes": ["A carrier's mass is the harmonic mean over directions.", "The distance to the next band is the least at one k-point, among the states within 0.1 eV of the edge.", "Coordinates of k are in the reciprocal axes of the conventional cell.", "The remaining notes are on the crystal's structure and ground state.", "The gap in r²SCAN is typically 20 to 30% too narrow, by our tests."], "caution": "Some of these results are doubtful; see the notes after them.", "values": {"electron_mass_mₑ": 0.4, "electron_masses_by_direction_mₑ": {"in the ab plane": 0.38, "along c": 0.45}, "electron_density_of_states_mass_mₑ": 0.83, "effective_density_of_conduction_states_at_300_K_per_cm3": 1.9e+19, "conduction_bottom_at": "L", "distance_to_the_next_conduction_band_eV": 0.73, "hole_mass_mₑ": 0.65, "hole_masses_by_direction_mₑ": {"in the ab plane": 1.5, "along c": 0.3}, "hole_density_of_states_mass_mₑ": 3.6, "effective_density_of_valence_states_at_300_K_per_cm3": 1.7e+20, "valence_top_at": "near k = (0.15, 0.12, 0.5)", "distance_to_the_next_valence_band_eV": 0.0}, "structure": {"cell": {"a": 3.793, "c": 10.25}, "sites": [["Na", "1a", 0, 0, 0], ["Na", "1a", 0, 0, 0.4392], ["Be", "1b", "1/3", "2/3", 0.2179], ["Ge", "1c", "2/3", "1/3", 0.6711], ["As", "1b", "1/3", "2/3", 0.791], ["As", "1c", "2/3", "1/3", 0.2192]], "relaxed_in": "r²SCAN", "starting_structure": "a calculated one from the Open Quantum Materials Database"}, "ground_state": {"method": "r²SCAN", "program": "dft", "energy_above_hull_meV_per_atom": 17, "magnetic_order": "none"}, "notes_on_the_results": {"notes": ["With spin–orbit coupling the valence top is at Γ, so the holes' masses may differ from these."]}, "run_times": {"this_property": ["r²SCAN single point with band energies, 5 runs (6 atoms, 72 k-points): from 4 s (bands at 1 k-point) to 43 s (bands at 268 k-points) on 4 vCPUs (Intel Xeon), summing to 78 s.", "r²SCAN single point with band energies, 2 runs (6 atoms, 72 k-points, bands at 320 k-points): 6 to 8 s each on 16 vCPUs.", "BoltzTraP2, band interpolation and Boltzmann transport (6 atoms, 6 bands, 638 irreducible k-points): 41 s on 4 vCPUs (Intel Xeon).", "Together these used 12 vCPU-minutes."]}}